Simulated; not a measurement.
{"formula": "Sr2LaAu6", "space_group": "P6/mmm", "property": "plasma frequency and Fermi velocity", "method": {"name": "r²SCAN", "program": "The DFT code and BoltzTraP2 26.3.1", "known_error": "In our tests on 28 metals, its plasma frequencies missed the measured ones by 13% in the median and were mostly too high, most of all in the magnets Fe and FeSn, at 1.7 and 2.6 times the measured."}, "notes": ["The sums over the Fermi surface are at 300 K, without spin–orbit coupling. The plasma frequency is Drude's, unscreened. All electrons are taken to have one mean free path λ, which isn't calculated. Correlations that make electrons heavier are left out."], "caution": "Some of these results are doubtful; see the notes after them.", "values": {"plasma_frequency_eV": 4.2, "rms_fermi_velocity_1e5_m_per_s": 5.91, "resistivity_times_mean_free_path_1e-16_ohm_m2": 17.8, "lowest_plasma_frequency_eV": 3.08, "highest_plasma_frequency_eV": 4.65, "resistivity_times_mean_free_path_along_best_axis_1e-16_ohm_m2": 15.0, "resistivity_times_mean_free_path_along_worst_axis_1e-16_ohm_m2": 28.5}, "structure": {"cell": {"a": 8.243, "c": 3.819}, "sites": [["Sr", "2c", "1/3", "2/3", 0], ["La", "1a", 0, 0, 0], ["Au", "6k", 0.3327, 0, 0.5]], "relaxed_in": "r²SCAN", "starting_structure": "a calculated one from the Alexandria database"}, "ground_state": {"method": "r²SCAN", "program": "dft", "energy_above_hull_meV_per_atom": 14, "magnetic_order": "none"}, "notes_on_the_results": {"notes": ["The plasma frequency is 4.65 eV in the ab plane and 3.08 along c, with a root mean square of 4.20. On their own k-mesh, these sums have 0.48 states per eV and atom at the Fermi level.", "The resistivity times λ is 15.0 × 10⁻¹⁶ Ω m² in the ab plane and 28.5 along c, with a harmonic mean of 17.8.", "A check of the slopes at some points suggests that the interpolation makes the plasma frequency about 4% too low."]}, "run_times": {"this_property": ["r²SCAN single point with band energies, 2 runs (9 atoms, 250 k-points): 19 s (bands at 49 k-points) and 21 s (bands at 90 k-points) on 4 vCPUs (AMD EPYC).", "r²SCAN single point with band energies, 23 runs (9 atoms, 250 k-points): from 9 s (bands at 208 k-points) to 31 s (bands at 1,045 k-points) on 16 vCPUs (AMD EPYC), summing to 8.3 min.", "BoltzTraP2, band interpolation and Boltzmann transport, 5 runs (9 atoms): from 8 s (5 bands, 90 irreducible k-points) to 37 s (6 bands, 1,300 irreducible k-points) on 4 vCPUs (AMD EPYC), summing to 86 s.", "BoltzTraP2, band interpolation and Boltzmann transport, 2 runs (9 atoms, 6 bands): 79 s (3,500 irreducible k-points) and 14 min (9,408 irreducible k-points) on 32 vCPUs.", "Together these used 10 vCPU-hours."]}}